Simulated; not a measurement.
{"formula": "Si2BAs", "space_group": "I-42d", "property": "Seebeck coefficient against doping and temperature", "of": {"carriers": "electrons"}, "method": {"name": "Boltzmann equation at a constant relaxation time, on r²SCAN's bands with spin–orbit coupling", "program": "The DFT code and BoltzTraP2 26.3.1", "known_error": "In our tests on 18 doped crystals with gaps under 1 eV in r²SCAN, it missed 76 measured coefficients by 24 μV/K in the median, and nine in ten by under 100."}, "notes": ["BoltzTraP2 interpolated the bands from 321 k-points that symmetry leaves distinct, and misses further points near the edges by about 2 meV.", "Each mass is that of one parabolic band with as many electrons and the same conductivity or Seebeck coefficient. Those are of the electrons alone, and count the undoped crystal's own among them.", "The values without an axis are for grains of all orientations side by side.", "While one sign of carrier conducts, the coefficient depends on how the relaxation time changes with energy, and not on its length. The second set of values has scattering in proportion to the density of states, which in doped crystals missed measurements by more, nearly always falling short, and sometimes had the wrong sign.", "The highest power factor is sought among the dopings of 10¹⁷ to 10²¹ per cm³ that give the coefficient the carriers' own sign, and leave the Fermi level within 0.5 eV of the gap.", "Doping only moves the Fermi level in the static crystal's bands, which is crude at 10²¹ per cm³. Phonon drag and polarons are left out, and whether the crystal can be so doped or so heated isn't calculated."], "caution": "Some of these results are doubtful; see the notes after them.", "values": {"net_doping_per_cm3": [1e+18, 1e+19, 1e+20, 1e+21], "seebeck_coefficient_microvolt_per_K": {"300 K": [-434, -263, -104, -21], "600 K": [-64, -242, -166, -43], "900 K": [-9, -67, -187, -65]}, "seebeck_coefficient_with_scattering_by_density_of_states_microvolt_per_K": {"300 K": [-352, -191, -73, -9], "600 K": [-78, -203, -128, -19], "900 K": [-69, -105, -153, -33]}, "seebeck_coefficient_by_axis_microvolt_per_K": {"a": {"300 K": [-438, -262, -104, -20], "600 K": [-129, -267, -165, -41], "900 K": [-66, -118, -191, -62]}, "c": {"300 K": [-292, -289, -107, -36], "600 K": [331, 110, -182, -70], "900 K": [296, 267, -113, -101]}}, "conductivity_over_relaxation_time_1e18_per_ohm_m_s": {"300 K": [0.095, 0.91, 8.5, 61], "600 K": [0.72, 1.1, 8.0, 61], "900 K": [2.9, 3.0, 8.0, 60]}, "conductivity_over_relaxation_time_by_axis_1e18_per_ohm_m_s": {"a": {"300 K": [0.14, 1.3, 12, 85], "600 K": [0.92, 1.6, 12, 85], "900 K": [3.7, 4.0, 11, 84]}, "c": {"300 K": [0.0091, 0.079, 0.86, 13], "600 K": [0.31, 0.21, 0.88, 13], "900 K": [1.4, 1.2, 1.2, 13]}}, "undoped_seebeck_coefficient_microvolt_per_K": {"300 K": -71, "600 K": -27, "900 K": -2}, "undoped_seebeck_coefficient_with_scattering_by_density_of_states_microvolt_per_K": {"300 K": 18, "600 K": -52, "900 K": -64}, "undoped_seebeck_coefficient_by_axis_microvolt_per_K": {"a": {"300 K": -176, "600 K": -96, "900 K": -60}, "c": {"300 K": 485, "600 K": 343, "900 K": 298}}, "undoped_conductivity_over_relaxation_time_1e18_per_ohm_m_s": {"300 K": 0.023, "600 K": 0.71, "900 K": 2.9}, "undoped_conductivity_over_relaxation_time_by_axis_1e18_per_ohm_m_s": {"a": {"300 K": 0.029, "600 K": 0.89, "900 K": 3.7}, "c": {"300 K": 0.011, "600 K": 0.33, "900 K": 1.4}}, "undoped_carriers_of_each_sign_per_cm3": {"300 K": 1.4e+17, "600 K": 4.6e+18, "900 K": 2e+19}, "fermi_level_above_the_conduction_band_bottom_eV": {"300 K": [-0.07, 0.0, 0.1, 0.44], "600 K": [-0.11, -0.07, 0.07, 0.43], "900 K": [-0.11, -0.09, 0.04, 0.42]}, "conductivity_mass_in_electron_masses": {"300 K": [0.31, 0.31, 0.33, 0.46], "600 K": [0.34, 0.34, 0.35, 0.46], "900 K": [0.36, 0.36, 0.37, 0.47]}, "seebeck_mass_in_electron_masses": {"300 K": [0.74, 0.76, 0.81, 0.71], "600 K": [0.77, 0.78, 0.77, 0.72], "900 K": [0.76, 0.76, 0.75, 0.74]}, "highest_power_factor_over_relaxation_time_1e10_W_per_m_K2_s": {"300 K": 9.6, "600 K": 22, "900 K": 34}, "doping_at_that_power_factor_per_cm3": {"300 K": 6e+19, "600 K": 1e+20, "900 K": 2e+20}, "seebeck_coefficient_at_that_power_factor_microvolt_per_K": {"300 K": -133, "600 K": -152, "900 K": -140}, "gap_of_these_bands_eV": 0.22}, "structure": {"cell": {"a": 5.085, "c": 10.043}, "sites": [["Si", "8d", 0.188, 0.25, 0.125], ["B", "4a", 0, 0, 0], ["As", "4b", 0, 0, 0.5]], "relaxed_in": "r²SCAN", "starting_structure": "a calculated one from the Alexandria database"}, "ground_state": {"method": "r²SCAN", "program": "dft", "energy_above_hull_meV_per_atom": 20, "magnetic_order": "none"}, "notes_on_the_results": {"notes": ["The undoped crystal's own electrons and holes change the coefficient by 10 μV/K or more up to 10¹⁸ per cm³ at 300 K, up to 10¹⁹ at 600 K and up to 10²⁰ at 900 K, and the second set's often at heavier doping and lower temperature too. Those values hang on the gap, and on giving electrons and holes the same relaxation time. r²SCAN usually makes a gap too narrow. HSE06 gives these bands a gap of 0.58 eV.", "The bands have a gap of 0.22 eV, against a gap of 0.27 eV without spin–orbit coupling.", "Within 0.3 eV of their bottom, the conduction bands have minima at Γ (one valley) and at a point near k = (0, 0, 0.9) (2 valleys, 0.05 eV higher). Here k is in the reciprocal axes of the conventional cell. Valleys with a barrier of under 15 meV between them count as one.", "The undoped values hang on the gap, and the coefficient above all on the assumption that electrons and holes have the same relaxation time. At 300 K the two sets disagree even in its sign, so the bands alone don't settle it.", "The remaining notes are on the crystal's structure and ground state.", "In r²SCAN, a gap as narrow as this crystal's is often half the real one, or less."]}, "run_times": {"this_property": ["r²SCAN+SOC single point with band energies, 4 runs (8 atoms, 128 k-points): from 10 s (bands at 38 k-points) to 25 s (bands at 161 k-points) on 16 vCPUs (AMD EPYC), summing to 64 s.", "BoltzTraP2, band interpolation and Boltzmann transport (8 atoms, 10 bands, 321 irreducible k-points): 17 s on 4 vCPUs (AMD EPYC).", "BoltzTraP2, band interpolation and search for valleys (8 atoms, 10 bands, 321 irreducible k-points): 19 s on 4 vCPUs (AMD EPYC).", "Together these used 19 vCPU-minutes."]}}